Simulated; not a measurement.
{"formula": "Rb2CrCl4", "space_group": "I4/mmm", "property": "band gap", "method": {"name": "HSE06, without phonons or spin–orbit coupling", "program": "dft", "known_error": "In our tests on 44 magnetic insulators of 3d metals, HSE06 missed the measured gap, mostly an edge of absorption, by 0.7 eV on average, and was usually too wide."}, "notes": ["Those differ slightly, which adds to the error of any difference between the runs, and can by itself fail a check.", "The least direct gap is taken within one spin.", "HSE06 can hold up moments and open a false gap in a compound that is really a metal, as many with one d electron or a mixed valence are.", "Coordinates of k are in the reciprocal axes of the conventional cell.", "The remaining notes are on the crystal's structure and ground state.", "r²SCAN+U+rVV10 can choose the wrong magnetic order, or give one to a crystal that really has none."], "caution": "The crystal's structure or ground state is in some doubt; see the notes after the results.", "values": {"band_gap_eV": 0.72, "gap_type": "indirect", "valence_top_at": "zone-boundary point k = (0.5, 0.5, 0.5)", "conduction_bottom_at": "Γ", "least_direct_gap_eV": 1.93, "least_direct_gap_at": "zone-boundary point k = (0.5, 0.5, 0.5)", "sizes_of_the_largest_moments_within_atomic_spheres_μB": {"Cr": 3.49}}, "measured": ["Measured: ordered moment 3.8 μB (K2NiF4 type, for Cr, 4.3 K, neutron scattering)."], "structure": {"cell": {"a": 5.009, "c": 15.768}, "sites": [["Rb", "4e", 0, 0, 0.36], ["Cr", "2a", 0, 0, 0], ["Cl", "4c", 0, 0.5, 0], ["Cl", "4e", 0, 0, 0.1547]], "relaxed_in": "r²SCAN+U+rVV10 (U = 1 eV on Cr)", "starting_structure": "a calculated one from the Materials Project"}, "ground_state": {"method": "r²SCAN+U+rVV10", "program": "dft", "energy_above_hull_meV_per_atom": 11, "band_gap_eV": 0.0, "magnetic_order": "ferromagnetic", "kind_of_order_is_decided_in_this_method": false}, "notes_on_the_results": {"notes": ["Both edges belong to the majority spin.", "The structure was relaxed as a metal's, since r²SCAN+U+rVV10 leaves it no gap.", "The remaining notes are on the crystal's structure and ground state.", "The crystal lies 11 meV per atom above another structure of this formula, one from the Materials Project in space group Cmce.", "The magnetic order is undecided, since the lowest states are too close to rank with confidence.", "The Cr ions lie on a symmetry axis and, by a rough count from the net moment, may have their d level partly filled, and no run started from a Jahn–Teller distortion that alternates from ion to ion. So r²SCAN+U+rVV10 could have missed a gap that needs such a distortion, or an order of the orbitals or charges.", "The crystal comes out as a metal with its U, which suits insulators: a U favours moments, and an order of charges or orbitals that would open a gap can be missed."]}, "run_times": {"this_property": ["HSE06 single point with band energies, 2 runs (7 atoms, 72 k-points, spin-polarised): 25 s (bands at 3 k-points) and 27 s (bands at 2 k-points) on 16 vCPUs (AMD EPYC).", "PBEsol+U single point, 2 runs (7 atoms, 16 k-points, spin-polarised): 5 to 7 s each on 4 vCPUs (AMD EPYC).", "PBEsol+U search for the lowest filling of the orbitals (7 atoms, 16 k-points, spin-polarised, light settings): 7 s on 4 vCPUs (AMD EPYC).", "HSE06 single point with band energies (7 atoms, 72 k-points, bands at 2 k-points, spin-polarised): 66 s on 16 vCPUs (AMD EPYC).", "Together these used 33 vCPU-minutes."]}}